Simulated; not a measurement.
{"formula": "Bi7O5F11", "space_group": "C2", "property": "electric field gradients and quadrupole couplings", "method": {"name": "r²SCAN", "program": "dft", "known_error": "In our tests on 74 crystals, 83 quadrupole couplings of various elements lay typically 10% from the measured ones, and within 25% four times in five, though small ones can be far off."}, "notes": ["The gradients are for atoms at rest. Vzz is the tensor's principal value of largest size. A coupling is the size of eQVzz/h, for the isotope's tabulated quadrupole moment Q (Stone, IAEA, INDC(NDS)-0833, 2021, and for Bi arXiv:2503.19488). A site's number counts its element's sites in the structure's order. The gradients are calculated with harder PAW data than usual, which can change the gradients at elements other than Bi by about a tenth.", "Spin–orbit coupling is left out, which can move the gradients at and beside Bi. In our tests it moved some heavy elements' by next to nothing, and Bi's in Bi₂Se₃ by over half.", "The remaining notes are on the crystal's structure and ground state.", "With spin–orbit coupling a gap in r²SCAN is usually too narrow, so it needn't be nearer the real one than the gap without."], "caution": "Some of these results are doubtful; see the notes after them.", "values": {"sites": {"Bi1": {"Vzz_1e21_V_per_m2": -50.6, "asymmetry": 0.48, "Vzz_axis": "along b", "isotope": "209Bi", "quadrupole_coupling_size_MHz": 517, "highest_NQR_line_MHz": 84.5}, "Bi2": {"Vzz_1e21_V_per_m2": -42.0, "asymmetry": 0.86, "Vzz_axis": "at 17° to its shortest bond (to O)", "isotope": "209Bi", "quadrupole_coupling_size_MHz": 428, "highest_NQR_line_MHz": 66.9}, "Bi3": {"Vzz_1e21_V_per_m2": -49.7, "asymmetry": 0.49, "Vzz_axis": "at 39° to its shortest bond (to O)", "isotope": "209Bi", "quadrupole_coupling_size_MHz": 508, "highest_NQR_line_MHz": 82.9}, "Bi4": {"Vzz_1e21_V_per_m2": -59.6, "asymmetry": 0.11, "Vzz_axis": "towards a neighbouring O", "isotope": "209Bi", "quadrupole_coupling_size_MHz": 608, "highest_NQR_line_MHz": 101}, "O1": {"Vzz_1e21_V_per_m2": 1.83, "asymmetry": 0.35, "isotope": "17O", "quadrupole_coupling_size_MHz": 1.13, "highest_NQR_line_MHz": 0.331}, "O2": {"Vzz_1e21_V_per_m2": -2.37, "asymmetry": 0.51, "isotope": "17O", "quadrupole_coupling_size_MHz": 1.47, "highest_NQR_line_MHz": 0.421}, "O3": {"Vzz_1e21_V_per_m2": -7.42, "asymmetry": 0.37, "isotope": "17O", "quadrupole_coupling_size_MHz": 4.59, "highest_NQR_line_MHz": 1.34}, "F1": {"Vzz_1e21_V_per_m2": 1.06, "asymmetry": 0.91}, "F2": {"Vzz_1e21_V_per_m2": -2.19, "asymmetry": 0.91}, "F3": {"Vzz_1e21_V_per_m2": 5.26, "asymmetry": 0.65}, "F4": {"Vzz_1e21_V_per_m2": 5.95, "asymmetry": 0.99}, "F5": {"Vzz_1e21_V_per_m2": 6.97, "asymmetry": 0.14}, "F6": {"Vzz_1e21_V_per_m2": -4.76, "asymmetry": 0.86}}}, "structure": {"cell": {"a": 13.547, "b": 5.536, "c": 9.178, "beta": 95.73}, "sites": [["Bi", "2a", 0, 0, 0], ["Bi", "4c", 0.0693, 0.6078, 0.7119], ["Bi", "4c", 0.1251, 0.0232, 0.4206], ["Bi", "4c", 0.193, 0.5953, 0.1392], ["O", "2b", 0, 0.8096, 0.5], ["O", "4c", 0.0573, 0.8233, 0.2257], ["O", "4c", 0.107, 0.7295, 0.9499], ["F", "2b", 0, 0.3037, 0.5], ["F", "4c", 0.0578, 0.3321, 0.2169], ["F", "4c", 0.1418, 0.972, 0.6918], ["F", "4c", 0.179, 0.2434, 0.981], ["F", "4c", 0.1894, 0.6587, 0.4643], ["F", "4c", 0.2439, 0.9671, 0.2419]], "relaxed_in": "r²SCAN", "starting_structure": "a measured one from the Crystallography Open Database"}, "ground_state": {"method": "r²SCAN", "program": "dft", "energy_above_hull_meV_per_atom": 0, "magnetic_order": "none"}, "notes_on_the_results": {"notes": ["By Löwdin's projections, Bi1's p orbital along the axis of Vzz holds 0.62 electrons, and the two across it 0.47 each on average; Bi3's p orbital along the axis of Vzz holds 0.57 electrons, and the two across it 0.44 each on average; Bi4's p orbital along the axis of Vzz holds 0.56 electrons, and the two across it 0.43 each on average. These counts move charge from anions to cations, so they compare only between sites with like neighbours, and to about 0.03 electron. In our tests an imbalance of under 0.2 electron followed the gradient poorly.", "Where the asymmetry is near 1, Vzz's sign and axis say little.", "The remaining notes are on the crystal's structure and ground state.", "Without spin–orbit coupling, a wide gap in r²SCAN of an oxide of Bi is typically within about 10% of the measured edge of absorption."]}, "run_times": {"this_property": ["r²SCAN single point with electric field gradients (23 atoms, 108 k-points, 800 eV cutoff): 30 s on 16 vCPUs (AMD EPYC).", "r²SCAN single point (23 atoms, 108 k-points): 21 s on 16 vCPUs (AMD EPYC).", "Together these used 14 vCPU-minutes."]}}